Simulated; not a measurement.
{"formula": "Na2NpBr6", "space_group": "P4_2/mnm", "property": "refractive index and optical absorption", "method": {"name": "r²SCAN+rVV10 by independent particles, moved to HSE06's gap, without excitons, local fields, phonons or spin–orbit coupling", "program": "dft", "known_error": "We have no test on magnets, and in our tests on 54 other crystals with direct gaps over 1.2 eV, it missed the refractive index measured below the gap by 3% on average."}, "notes": ["Spin–orbit coupling, which is left out, splits a partly filled f shell, and may change the gap and this spectrum markedly.", "The onsets share the error of HSE06's gap. We have no test on such magnets, and in our tests on four magnetic dioxides of actinides HSE06 missed the measured gap by 0.3 eV on average.", "Coordinates of k are in the reciprocal axes of the conventional cell.", "The remaining notes are on the crystal's structure and ground state.", "A partly filled 5f shell has several states in r²SCAN, and a calculation can end in one that is up to 0.1 eV per atom above the lowest, with another gap and another ranking of the magnetic orders.", "The ground state's moments on neptunium are the spins alone, without the orbital moments that spin–orbit coupling brings. The real moments on neptunium, and their order, may be quite different, or they may vanish.", "r²SCAN puts the filled 5f levels of neptunium too high and the empty ones too low, so the real gap may be much wider than r²SCAN's, as it was by 1.5 to 2 eV in our tests of three dioxides.", "r²SCAN+rVV10 can choose the wrong magnetic order, or give one to a crystal that really has none."], "caution": "Some of these results are doubtful; see the notes after them.", "values": {"refractive_index_at_long_wavelengths": 1.79, "electronic_permittivity": 3.21, "refractive_index_at_589_nm": 1.84, "refractive_index_at_589_nm_by_polarisation": {"across c": 1.83, "along c": 1.86}, "birefringence_at_long_wavelengths": 0.03, "birefringence_at_589_nm": 0.037, "abbe_number": 20, "onset_of_direct_absorption_at_1_per_μm_eV": 3.06, "onset_above_band_gap_eV": 0.29, "onset_of_direct_absorption_at_10_per_μm_eV": 4.03, "direct_absorption_at_589_nm_per_μm": 0, "efficiency_of_an_ideal_solar_cell_0.5_μm_thick_by_direct_absorption_percent": 3.3}, "structure": {"cell": {"a": 6.755, "c": 12.831}, "sites": [["Na", "4e", 0, 0, 0.334], ["Np", "2a", 0, 0, 0], ["Br", "4f", 0.2895, 0.2895, 0], ["Br", "8j", 0.3042, 0.3042, 0.3405]], "relaxed_in": "r²SCAN+rVV10", "starting_structure": "a calculated one from the Open Quantum Materials Database"}, "ground_state": {"method": "r²SCAN+rVV10", "program": "dft", "energy_above_hull_meV_per_atom": 18, "magnetic_order": "ferromagnetic", "kind_of_order_is_decided_in_this_method": false}, "notes_on_the_results": {"notes": ["Every transition is moved up by 1.73 eV, which makes the least direct gap 2.81 eV, as in HSE06. The band gap in HSE06 is 2.77 eV, and without phonons nothing is absorbed between the two.", "The transition across r²SCAN+rVV10's least direct gap, at a point near k = (0.17, 0.17, 0), is forbidden or nearly so: its Kane energy 2|p|²/m is under 0.01 eV. The first transition at that point whose mean Kane energy is 1 eV or more lies 2.98 eV higher.", "The polarisations' onsets lie close together: their spread, from where one reaches 1 per μm to where all do, is 0.02 eV.", "Up to 10 eV, the mean ε₂, smoothed by 0.1 eV, has peaks of 0.59 at 3.6 eV, 0.73 at 4.1 eV, 2.7 at 6.4 eV and 3.6 at 8.0 eV.", "Sunlight (AM1.5G) offers 3.3 mA/cm² above the band gap of 2.77 eV, of which a film 500 nm thick on a mirror, with no reflection at its front, absorbs 1.4. With only the radiative loss of a perfect absorber with that gap, a film's efficiency would be 3.3%. That is as uncertain as the absorption near the edge.", "The shift exceeds the gap that it corrects, so the strength of the absorption near the edge is uncertain. Where that absorption is strong, the index is uncertain too, even at long wavelengths. In a magnet one shift for all transitions is crude, and those within an ion's own shell, which colour many such crystals, are missing. Its magnetic order, with its orbitals, has less symmetry than the given structure, and so adds to any difference between polarisations. Domains, or warmth, would average that part out. With Np, spin–orbit coupling could lower the edge by anything from almost nothing to about 1.2 eV, and no value from this spectrum is corrected for that. If p, d or f levels of Np form a band edge, spin–orbit coupling mixes them, which can brighten a weak or forbidden transition, though not one that parity forbids. r²SCAN+rVV10 misplaces the f levels of Np, so the transitions from or to them are unreliable.", "The order of its spins splits polarisations that the given structure makes alike, so the spread of the onsets is unsure, and the birefringence may owe something to that order.", "The remaining notes are on the crystal's structure and ground state.", "The crystal lies 18 meV per atom above another structure of this formula, one built by analogy in space group P-3m1.", "The magnetic order is undecided, since the lowest states are too close to rank with confidence.", "A distortion to a lower symmetry shifts atoms by up to 0.02 Å, which is averaged out in the structure that is given."]}, "run_times": {"this_property": ["HSE06 single point with band energies (18 atoms, 16 k-points, bands at 4 k-points, spin-polarised): 7.9 min on 16 vCPUs (Intel Xeon).", "HSE06 single point with band energies (18 atoms, 16 k-points, bands at 4 k-points, spin-polarised): 3.4 min on 32 vCPUs (Intel Xeon).", "PBEsol+U single point, 2 runs (18 atoms, 8 k-points, spin-polarised): 24 s to 2.8 min each on 4 vCPUs (Intel Xeon).", "PBEsol+U search for the lowest filling of the orbitals (18 atoms, 8 k-points, spin-polarised, light settings): 14 min on 4 vCPUs (Intel Xeon).", "r²SCAN+rVV10 single point with independent-particle optics, 2 runs (18 atoms, 64 k-points, spin-polarised): 72 s (1 k-point for the optics, 54 empty bands) and 13 min (125 empty bands, k·p interpolation between the k-points) on 16 vCPUs (Intel Xeon).", "Together these used 8.9 vCPU-hours."]}}